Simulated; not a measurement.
{"formula": "Ca2Ni", "space_group": "Cmcm", "property": "magnetic ground state among collinear orders", "method": {"name": "r²SCAN", "program": "dft", "known_error": "On metals of V to Ni other than oxides and halides in our tests, it told rightly whether a magnet has a net moment or is an antiferromagnet in 82 of 96, made strong magnets' net moments 14% too large on average, and gave moments to 13 of 22 that have no magnetic order. Its competing phases and elements may have used any of our builds. Put on one zero, their energies agreed within 0.13 meV per atom in nine of ten, but about one magnetic run in fifty ended in another state."}, "notes": ["The moments are spins alone, and a site's is that within a sphere whose radius is about 0.4 of its atom's shortest bond.", "Plain r²SCAN's moments in the antiferromagnetic metals that we tested were about right where the measured ones are large, but 1 to 2 μB too high where those are about 2 μB or less. Plain r²SCAN also gives moments, small or large, to many metals that have no magnetic order."], "caution": "Some of these results are doubtful; see the notes after them.", "values": {"magnetic_order": "antiferromagnetic", "kind_of_order_is_decided_in_this_method": false, "net_moment_μB_per_formula_unit": 0.0, "site_moments_μB": {"Ni": [0.17, -0.17]}, "list_of_orders": [{"order": "the ground state's order (spins opposed in all of the Ni–Ni pairs at 4.23 Å and half at 9.34 Å)", "energy_meV_per_magnetic_atom": -0.6}, {"order": "weak moments (0.1 μB on Ni)", "energy_meV_per_magnetic_atom": 0}, {"order": "spins opposed in none of the Ni–Ni pairs at 4.23 Å and all at 9.34 Å", "energy_meV_per_magnetic_atom": 0.9}, {"order": "no moments", "energy_meV_per_magnetic_atom": 2.5}]}, "structure": {"cell": {"a": 4.228, "b": 19.945, "c": 4.032}, "sites": [["Ca", "4c", 0, 0.0708, 0.25], ["Ca", "4c", 0, 0.3144, 0.25], ["Ni", "4c", 0, 0.4725, 0.25]], "relaxed_in": "r²SCAN", "starting_structure": "a calculated one from the Alexandria database"}, "ground_state": {"method": "r²SCAN", "program": "dft", "energy_above_hull_meV_per_atom": 39}, "notes_on_the_results": {"notes": ["By their coarse meshes of k-points, the list's energies can be several meV off.", "Another structure of this formula, one from OQMD in space group Pnma, lies 31 meV per atom below the crystal.", "The magnetic order is undecided, since the lowest states are too close to rank with confidence. The values are for one of them. Spins are parallel out to 4.03 Å, and opposed in all of the Ni–Ni pairs at 4.23 Å and in all at 4.81 Å. The spins form alternating (110) layers, 4.1 Å apart. Only some starts reach its moments, and DFT often gives such a metal moments that the real one lacks, so this one's may not be real.", "This is the lowest state found from nine collinear starts. The list's distances and energies, per Ni, are from rougher runs with fewer k-points, on the structure relaxed from parallel spins. With the full k-points, and relaxed only where that promised a gain, this state lies 0.6 meV per Ni below parallel spins. Relaxing this order promised next to no gain, so its structure is the one to which the parallel start relaxed."]}}